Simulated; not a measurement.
{"formula": "CuC2O2N2H10Cl2", "space_group": "P-1", "property": "infrared spectrum", "method": {"name": "r²SCAN+rVV10, from the harmonic vibrations at Γ and the Born charges, with those charges from Berry phases, and with the electronic permittivity in HSE06", "program": "dft", "known_error": "In our tests of r²SCAN on 200 measured infrared and Raman lines of 41 crystals, half of the frequencies were within 1.6% and nine in ten within 7%, soft ones worst, but no intensity was compared with a measurement; none of those tests was on a magnet."}, "notes": ["In our tests HSE06's electronic permittivity was 5% below the measured one in MnO, and 7 to 25% below PBEsol+U's in four oxides.", "By symmetry, the optical modes are 27Ag, seen in Raman spectra alone; and 27Au, seen in infrared spectra alone.", "Only a few kinds of bond are examined in naming a mode's motion, so it may also stretch others.", "The lines are at their harmonic, transverse frequencies. Stability away from Γ wasn't calculated. Intensities are areas, averaged over directions and for a mole of the formula as it's written. A relative one has the largest as 100, and is null where symmetry forbids the line. Only the main shares of the kinetic energy are given.", "Harmonic stretches of bonds to H lie several per cent above the real ones.", "The remaining notes are on the crystal's structure and ground state.", "Without a U, the gap in r²SCAN+rVV10 of a compound with moments on an open d shell can be several times too narrow.", "r²SCAN+rVV10 can choose the wrong magnetic order, or give one to a crystal that really has none."], "values": {"infrared_active_lines": 27, "strongest_line_cm-1": 3382, "its_intensity_km_per_mol": 628, "total_intensity_km_per_mol": 2536, "highest_polar_longitudinal_frequency_cm-1": 3392, "lines": [{"frequency_cm-1": 88, "symmetry": "Ag", "relative_intensity": null, "raman_active": true, "kinetic_energy": "Cl 34%, O 26%, C 20%", "motion": "shifts CH₅ON groups"}, {"frequency_cm-1": 89, "symmetry": "Au", "relative_intensity": 6, "raman_active": false, "kinetic_energy": "Cu 55%, C 22%"}, {"frequency_cm-1": 93, "symmetry": "Au", "relative_intensity": 7, "raman_active": false, "kinetic_energy": "Cl 45%, C 19%, Cu 16%"}, {"frequency_cm-1": 104, "symmetry": "Ag", "relative_intensity": null, "raman_active": true, "kinetic_energy": "Cl 59%"}, {"frequency_cm-1": 114, "symmetry": "Ag", "relative_intensity": null, "raman_active": true, "kinetic_energy": "Cl 55%, O 31%"}, {"frequency_cm-1": 121, "symmetry": "Au", "relative_intensity": 2, "raman_active": false, "kinetic_energy": "C 29%, Cl 25%, O 24%"}, {"frequency_cm-1": 152, "symmetry": "Ag", "relative_intensity": null, "raman_active": true, "kinetic_energy": "H 42%, N 30%", "motion": "turns CH₅ON groups"}, {"frequency_cm-1": 159, "symmetry": "Au", "relative_intensity": 4, "raman_active": false, "kinetic_energy": "Cl 54%"}, {"frequency_cm-1": 163, "symmetry": "Ag", "relative_intensity": null, "raman_active": true, "kinetic_energy": "Cl 29%, C 26%, H 17%"}, {"frequency_cm-1": 182, "symmetry": "Au", "relative_intensity": 9, "raman_active": false, "kinetic_energy": "N 37%, H 26%, Cl 15%", "motion": "turns CH₅ON groups"}, {"frequency_cm-1": 186, "symmetry": "Ag", "relative_intensity": null, "raman_active": true, "kinetic_energy": "Cl 50%, O 20%"}, {"frequency_cm-1": 203, "symmetry": "Au", "relative_intensity": 22, "raman_active": false, "kinetic_energy": "H 50%, O 25%, C 16%", "motion": "turns CH₅ON groups"}, {"frequency_cm-1": 218, "symmetry": "Ag", "relative_intensity": null, "raman_active": true, "kinetic_energy": "C 44%, H 37%", "motion": "turns CH₅ON groups"}, {"frequency_cm-1": 242, "symmetry": "Ag", "relative_intensity": null, "raman_active": true, "kinetic_energy": "Cl 50%, O 17%"}, {"frequency_cm-1": 253, "symmetry": "Au", "relative_intensity": 4, "raman_active": false, "kinetic_energy": "O 28%, N 22%, Cu 19%"}, {"frequency_cm-1": 274, "symmetry": "Ag", "relative_intensity": null, "raman_active": true, "kinetic_energy": "H 31%, N 21%, O 20%"}, {"frequency_cm-1": 277, "symmetry": "Au", "relative_intensity": 19, "raman_active": false, "kinetic_energy": "Cu 54%, Cl 44%"}, {"frequency_cm-1": 298, "symmetry": "Au", "relative_intensity": 11, "raman_active": false, "kinetic_energy": "H 77%, O 17%", "motion": "bends CH₅ON groups"}, {"frequency_cm-1": 303, "symmetry": "Ag", "relative_intensity": null, "raman_active": true, "kinetic_energy": "H 60%, O 17%, N 16%", "motion": "bends CH₅ON groups"}, {"frequency_cm-1": 332, "symmetry": "Au", "relative_intensity": 2, "raman_active": false, "kinetic_energy": "Cu 28%, C 22%, H 19%"}, {"frequency_cm-1": 577, "symmetry": "Ag", "relative_intensity": null, "raman_active": true, "kinetic_energy": "N 49%, H 28%", "motion": "bends CH₅ON groups"}, {"frequency_cm-1": 596, "symmetry": "Au", "relative_intensity": 0, "raman_active": false, "kinetic_energy": "N 50%, H 27%", "motion": "bends CH₅ON groups"}, {"frequency_cm-1": 649, "symmetry": "Ag", "relative_intensity": null, "raman_active": true, "kinetic_energy": "H 77%, N 21%", "motion": "bends CH₅ON groups"}, {"frequency_cm-1": 684, "symmetry": "Au", "relative_intensity": 18, "raman_active": false, "kinetic_energy": "H 74%, N 23%", "motion": "bends CH₅ON groups"}, {"frequency_cm-1": 898, "symmetry": "Ag", "relative_intensity": null, "raman_active": true, "kinetic_energy": "N 44%, O 29%, C 17%", "motion": "stretches N–O"}, {"frequency_cm-1": 902, "symmetry": "Au", "relative_intensity": 19, "raman_active": false, "kinetic_energy": "N 44%, O 29%, C 16%"}, {"frequency_cm-1": 1008, "symmetry": "Au", "relative_intensity": 40, "raman_active": false, "kinetic_energy": "O 53%, C 29%", "motion": "stretches C–O"}, {"frequency_cm-1": 1015, "symmetry": "Ag", "relative_intensity": null, "raman_active": true, "kinetic_energy": "O 52%, C 29%"}, {"frequency_cm-1": 1177, "symmetry": "Ag", "relative_intensity": null, "raman_active": true, "kinetic_energy": "H 80%, C 16%", "motion": "bends CH₅ON groups"}, {"frequency_cm-1": 1188, "symmetry": "Au", "relative_intensity": 9, "raman_active": false, "kinetic_energy": "H 73%, C 20%", "motion": "bends CH₅ON groups"}, {"frequency_cm-1": 1197, "symmetry": "Ag", "relative_intensity": null, "raman_active": true, "kinetic_energy": "H 71%, C 21%", "motion": "bends CH₅ON groups"}, {"frequency_cm-1": 1200, "symmetry": "Au", "relative_intensity": 2, "raman_active": false, "kinetic_energy": "H 80%, C 16%", "motion": "bends CH₅ON groups"}, {"frequency_cm-1": 1321, "symmetry": "Au", "relative_intensity": 12, "raman_active": false, "kinetic_energy": "H 76%", "motion": "bends CH₅ON groups"}, {"frequency_cm-1": 1339, "symmetry": "Ag", "relative_intensity": null, "raman_active": true, "kinetic_energy": "H 77%", "motion": "bends CH₅ON groups"}, {"frequency_cm-1": 1349, "symmetry": "Au", "relative_intensity": 3, "raman_active": false, "kinetic_energy": "H 90%", "motion": "bends CH₅ON groups"}, {"frequency_cm-1": 1356, "symmetry": "Ag", "relative_intensity": null, "raman_active": true, "kinetic_energy": "H 91%", "motion": "bends CH₅ON groups"}, {"frequency_cm-1": 1449, "symmetry": "Au", "relative_intensity": 2, "raman_active": false, "kinetic_energy": "H 88%", "motion": "bends CH₅ON groups"}, {"frequency_cm-1": 1452, "symmetry": "Ag", "relative_intensity": null, "raman_active": true, "kinetic_energy": "H 90%", "motion": "bends CH₅ON groups"}, {"frequency_cm-1": 1473, "symmetry": "Au", "relative_intensity": 6, "raman_active": false, "kinetic_energy": "H 96%", "motion": "bends CH₅ON groups"}, {"frequency_cm-1": 1475, "symmetry": "Au", "relative_intensity": 6, "raman_active": false, "kinetic_energy": "H 96%", "motion": "bends CH₅ON groups"}, {"frequency_cm-1": 1482, "symmetry": "Ag", "relative_intensity": null, "raman_active": true, "kinetic_energy": "H 96%", "motion": "bends CH₅ON groups"}, {"frequency_cm-1": 1486, "symmetry": "Ag", "relative_intensity": null, "raman_active": true, "kinetic_energy": "H 96%", "motion": "bends CH₅ON groups"}, {"frequency_cm-1": 1580, "symmetry": "Ag", "relative_intensity": null, "raman_active": true, "kinetic_energy": "H 94%", "motion": "bends CH₅ON groups"}, {"frequency_cm-1": 1583, "symmetry": "Au", "relative_intensity": 24, "raman_active": false, "kinetic_energy": "H 94%", "motion": "bends CH₅ON groups"}, {"frequency_cm-1": 3011, "symmetry": "Au", "relative_intensity": 12, "raman_active": false, "kinetic_energy": "H 98%", "motion": "stretches C–H symmetrically"}, {"frequency_cm-1": 3020, "symmetry": "Ag", "relative_intensity": null, "raman_active": true, "kinetic_energy": "H 98%", "motion": "stretches C–H symmetrically"}, {"frequency_cm-1": 3106, "symmetry": "Ag", "relative_intensity": null, "raman_active": true, "kinetic_energy": "H 90%", "motion": "stretches C–H antisymmetrically"}, {"frequency_cm-1": 3107, "symmetry": "Au", "relative_intensity": 3, "raman_active": false, "kinetic_energy": "H 90%", "motion": "stretches C–H antisymmetrically"}, {"frequency_cm-1": 3128, "symmetry": "Au", "relative_intensity": 6, "raman_active": false, "kinetic_energy": "H 90%", "motion": "stretches C–H antisymmetrically"}, {"frequency_cm-1": 3128, "symmetry": "Ag", "relative_intensity": null, "raman_active": true, "kinetic_energy": "H 90%", "motion": "stretches C–H antisymmetrically"}, {"frequency_cm-1": 3301, "symmetry": "Ag", "relative_intensity": null, "raman_active": true, "kinetic_energy": "H 96%", "motion": "stretches N–H symmetrically"}, {"frequency_cm-1": 3303, "symmetry": "Au", "relative_intensity": 54, "raman_active": false, "kinetic_energy": "H 96%", "motion": "stretches N–H symmetrically"}, {"frequency_cm-1": 3382, "symmetry": "Au", "relative_intensity": 100, "raman_active": false, "kinetic_energy": "H 91%", "motion": "stretches N–H antisymmetrically"}, {"frequency_cm-1": 3382, "symmetry": "Ag", "relative_intensity": null, "raman_active": true, "kinetic_energy": "H 91%", "motion": "stretches N–H antisymmetrically"}]}, "structure": {"cell": {"a": 3.737, "b": 5.561, "c": 8.627, "alpha": 99.93, "beta": 98.71, "gamma": 90.98}, "sites": [["N", "2i", 0.0082, 0.1938, 0.8265], ["H", "2i", 0.0156, 0.6238, 0.1314], ["H", "2i", 0.1035, 0.2311, 0.5422], ["H", "2i", 0.1828, 0.5333, 0.3853], ["H", "2i", 0.2594, 0.1741, 0.7922], ["H", "2i", 0.3655, 0.7871, 0.537], ["Cu", "1a", 0, 0, 0], ["C", "2i", 0.1669, 0.7284, 0.4301], ["O", "2i", 0.2524, 0.8676, 0.3142], ["Cl", "2i", 0.4593, 0.2768, 0.1359]], "relaxed_in": "r²SCAN+rVV10", "starting_structure": "a measured one from the Crystallography Open Database"}, "ground_state": {"method": "r²SCAN+rVV10", "program": "dft", "energy_above_hull_meV_per_atom": 370, "magnetic_order": "antiferromagnetic"}, "notes_on_the_results": {"notes": ["The Born charges, as means over directions and each element's atoms, are −0.08 for N, 0.15 for H, 1.54 for Cu, 0.45 for C, −0.83 for O and −1.05 for Cl. A line's dipole needn't follow from the mean Born charges, since their principal values run from −0.38 to 0.50 for N, from −0.12 to 0.52 for H, from 1.21 to 1.89 for Cu, from 0.13 to 0.90 for C, from −1.31 to −0.53 for O and from −1.33 to −0.64 for Cl."]}, "run_times": {"this_property": ["r²SCAN+rVV10 finite-difference Γ-point phonons with their ground state (38 atoms, 48 k-points, spin-polarised): 22 min on 16 vCPUs (Intel Xeon).", "r²SCAN+rVV10 single point with Berry-phase polarisation, 58 runs (38 atoms, 72 k-points, spin-polarised): 16 to 58 s each on 16 vCPUs, summing to 40 min.", "HSE06 single point (38 atoms, 16 k-points, spin-polarised): 60 s on 16 vCPUs (Intel Xeon).", "HSE06 DFPT permittivity and Born charges with their ground state (38 atoms, 16 k-points, further k-points of its own for the field's response, spin-polarised): 4.0 min on 32 vCPUs (Intel Xeon).", "Together these used 19 vCPU-hours."]}}